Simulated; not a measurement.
{"formula": "PtSnTe", "space_group": "Pca2_1", "property": "spin–orbit splittings at the band edges", "method": {"name": "r²SCAN with spin–orbit coupling", "program": "dft", "known_error": "In our tests on 11 semiconductors with no atom heavier than tellurium, r²SCAN's split-off energies were typically 5% under the measured ones (in Carrier and Wei, arXiv:cond-mat/0403409), while its gaps are usually too narrow, and its spin splittings have had only one test against measurement (Sakano et al., arXiv:1205.3005)."}, "notes": ["The bands, and so the gap, were made self-consistent with spin–orbit coupling, with no atom moved."], "caution": "The crystal's structure or ground state is in some doubt; see the notes after the results.", "values": {"r²SCAN_gap_without_the_coupling_eV": 0.06, "r²SCAN_gap_with_the_coupling_eV": 0.0}, "structure": {"cell": {"a": 6.542, "b": 6.567, "c": 6.528}, "sites": [["Pt", "4a", 0.0043, 0.2452, 0], ["Sn", "4a", 0.1286, 0.1189, 0.37], ["Te", "4a", 0.1247, 0.6287, 0.1229]], "relaxed_in": "r²SCAN", "starting_structure": "a calculated one from the Materials Cloud three-dimensional crystals database, as copied in the data set Massive Atomic Diversity"}, "ground_state": {"method": "r²SCAN", "program": "dft", "energy_above_hull_meV_per_atom": 0, "magnetic_order": "none"}, "notes_on_the_results": {"notes": ["With the coupling any gap is under 0.05 eV in this functional, so there are no band edges to tell of.", "HSE06 with the coupling keeps a gap, of 0.17 eV.", "The remaining notes are on the crystal's structure and ground state.", "Without spin–orbit coupling, a narrow gap in r²SCAN of a compound of Sb, Te, Hg or Tl can be too wide as well as too narrow."]}, "run_times": {"this_property": ["r²SCAN+SOC single point with band energies (12 atoms, 54 k-points, with a search for the band edges over many further k-points): 2.0 min on 16 vCPUs (AMD EPYC)."]}}